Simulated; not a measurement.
{"material": "amorphous Ta₀.₇Hf₀.₃O₂.₃₅ on monolayer MoS₂", "family": "amorphous insulators on monolayer channels", "design": {"channel": "MoS2", "host": "Ta", "guest": "Hf", "share": 0.3, "nitrogen": 0}, "what": "one periodic stack of amorphous Ta₀.₇Hf₀.₃O₂.₃₅ and monolayer MoS₂, with two interfaces", "formula": "Hf10Mo12Ta24H8O84S24", "method": "A stack is periodic, with one perfect trigonal prismatic sheet of 12 formula units between the two faces of a film of the insulator. The film was melted and quenched alone by the learned potential PET-MAD, with every mass set to 25 u, and four hydrogens on each face, which extra anions balance (two H₂O in an oxide). Restraints kept it within 21 Å, the anions apart, and each hydrogen on an anion near its face. That potential, with D3's dispersion, laid the sheet on the film and set the stack's height. Then r²SCAN+rVV10 relaxed its atoms for up to about eight steps at Γ, and r²SCAN at one other k-point lined up the sheet and the film's middle by the potentials at their atoms. The insulator's edges are medians over 6 cells of the glass alone, which PET-MAD quenched and r²SCAN relaxed. They are from PBE0 with 1/ε∞ of exact exchange, in one snapshot of PET-MAD's zero-point and 300 K vibrations. The sheet is cut from the 2H crystal, as r²SCAN+rVV10 relaxes that. Its edges are the free sheet's in HSE06, each moved as spin–orbit coupling moves r²SCAN's. The code is our DFT code, but for the crystal, the spin–orbit shifts and the glass's ε∞, which are VASP's.", "check_against_measurements": {"summary": "This method failed its check, against 20 barriers for holes by photoemission on MoS₂ and WS₂ of one or more layers. A change of insulator was 1.31 eV off (root mean square), where 0.5 was allowed and predicting no change gives 1.28. The values were 1.0 eV off, and the worst, one each of TiO₂ and ZnO, 2.5 eV. Three changes of channel on silica were 0.95 eV off, against 0.57. Six conduction edges by internal photoemission were from 0.4 eV too low to 1.4 eV too high. These figures are from before hydrogen was tethered to the anions in the melt. The channel's gap, which the barrier for electrons subtracts, is unchecked, as are the density, the permittivity and the bonds.", "properties": {}}, "caveats": ["The barriers rest on the dipoles of the film's faces, which the potential and the assumed amount of hydrogen set, and the standard errors leave that out. The potential feels no long-range field, and nothing keeps a film unpolarised. So a stack's barriers are for the film's middle, between faces whose own can differ by 2 eV. An insulator that is grown on a sheet may meet it quite differently, and its screening of the sheet's gap isn't included.", "A stack has a gap if r²SCAN gives it over 0.3 eV at its one k-point. The others are averaged in, and the mean is unsound if they are the majority.", "By our own rule, a cell is partly crystallised if its cations' strongest Bragg peak is over half a perfect crystal's. Glassy ones have 0.15 to 0.4 of it, and some lie between.", "The hybrid's gaps of these glasses can miss those of real films by about 2 eV either way. Silica's is 9.9 eV against a measured 8.9 (Afanas'ev and Stesmans, 2000).", "The quick quench leaves defects in some films, such as molecules of water, or silicon with under four anions."], "this_stack": {"electron_barrier_ev": 1.725, "hole_barrier_ev": 1.934, "r2scan_gap_at_one_k_point_ev": 2.145}, "mean_of_all_stacks": {"electron_barrier_ev": 1.596, "hole_barrier_ev": 2.063, "percent_with_a_gap": 100.0}, "partly_crystallised": false, "strongest_bragg_peak_of_the_cations": 0.291, "closest_pair_across_without_hydrogen": {"atoms": "S–O", "angstrom": 3.16}, "hydrogens_on_no_anion": 0, "quench_ps": 14.1, "structure_from_learned_potential": {"lattice_angstrom": [[11.0, 0.0, 0.0], [-5.5, 9.526, 0.0], [0.0, 0.0, 26.815]], "sites_fractional": [["Mo", 0.1608, 0.6465, 0.06], ["S", 0.8282, 0.3138, 0.0021], ["S", 0.828, 0.3148, 0.1181], ["Mo", 0.3282, 0.9809, 0.0598], ["S", 0.9942, 0.6464, 0.0019], ["S", 0.9939, 0.647, 0.1178], ["Mo", 0.1615, 0.1474, 0.0599], ["S", 0.8281, 0.8139, 0.0016], ["S", 0.8261, 0.8108, 0.1166], ["Mo", 0.3271, 0.4794, 0.06], ["S", 0.9945, 0.1476, 0.0021], ["S", 0.9951, 0.1478, 0.118], ["Mo", 0.4932, 0.8127, 0.0601], ["S", 0.1606, 0.4789, 0.0026], ["S", 0.1611, 0.4804, 0.1181], ["Mo", 0.494, 0.3133, 0.0597], ["S", 0.1619, 0.9808, 0.0018], ["S", 0.1611, 0.9802, 0.1177], ["Mo", 0.6595, 0.6451, 0.0589], ["S", 0.3278, 0.3139, 0.0018], ["S", 0.3279, 0.3137, 0.1179], ["Mo", 0.8289, 0.9805, 0.0602], ["S", 0.4923, 0.6463, 0.0017], ["S", 0.494, 0.6466, 0.1176], ["Mo", 0.6611, 0.148, 0.0602], ["S", 0.3277, 0.8139, 0.0019], ["S", 0.3274, 0.8144, 0.1179], ["Mo", 0.8276, 0.4802, 0.0598], ["S", 0.4946, 0.1472, 0.0018], ["S", 0.4937, 0.1476, 0.1179], ["Mo", 0.9947, 0.813, 0.0595], ["S", 0.6608, 0.4788, 0.0014], ["S", 0.6605, 0.4799, 0.1174], ["Mo", 0.9942, 0.3137, 0.0603], ["S", 0.6622, 0.9802, 0.0034], ["S", 0.6611, 0.9803, 0.118], ["Ta", 0.2369, 0.7415, 0.7791], ["O", 0.8719, 0.4546, 0.3875], ["O", 0.3123, 0.8391, 0.8411], ["Ta", 0.0988, 0.8882, 0.5934], ["Ta", 0.8592, 0.3824, 0.7804], ["O", 0.238, 0.7856, 0.3146], ["Ta", 0.8268, 0.9367, 0.807], ["Hf", 0.9134, 0.0812, 0.3482], ["O", 0.5808, 0.7859, 0.4512], ["O", 0.203, 0.5123, 0.3703], ["Ta", 0.9356, 0.3141, 0.6734], ["O", 0.4376, 0.925, 0.7605], ["Ta", 0.477, 0.4484, 0.6355], ["O", 0.8027, 0.474, 0.5138], ["O", 0.3409, 0.0469, 0.4326], ["O", 0.8538, 0.4417, 0.709], ["Ta", 0.477, 0.1203, 0.607], ["O", 0.1385, 0.6026, 0.9033], ["O", 0.5486, 0.9956, 0.6064], ["O", 0.9175, 0.9294, 0.2143], ["O", 0.4502, 0.3669, 0.2572], ["O", 0.6397, 0.3318, 0.4282], ["O", 0.5929, 0.0374, 0.8975], ["O", 0.9969, 0.9602, 0.3176], ["O", 0.8743, 0.1924, 0.5848], ["O", 0.1466, 0.3363, 0.8762], ["O", 0.7731, 0.1428, 0.681], ["O", 0.1443, 0.8306, 0.7516], ["O", 0.933, 0.4432, 0.6236], ["O", 0.4224, 0.2611, 0.6321], ["O", 0.4467, 0.5124, 0.3801], ["O", 0.9885, 0.3362, 0.7409], ["O", 0.7348, 0.6313, 0.4289], ["O", 0.124, 0.2402, 0.5366], ["O", 0.2945, 0.673, 0.7206], ["Hf", 0.6262, 0.87, 0.6144], ["O", 0.636, 0.1079, 0.4057], ["O", 0.6732, 0.5224, 0.6337], ["O", 0.0081, 0.6513, 0.4603], ["O", 0.3499, 0.2571, 0.3613], ["O", 0.758, 0.9244, 0.388], ["O", 0.808, 0.6555, 0.7206], ["O", 0.5462, 0.7734, 0.553], ["O", 0.38, 0.4631, 0.6928], ["O", 0.5657, 0.6627, 0.7614], ["O", 0.5107, 0.9606, 0.4847], ["O", 0.9471, 0.0599, 0.8544], ["O", 0.3584, 0.5432, 0.4804], ["Hf", 0.6196, 0.7032, 0.389], ["O", 0.8383, 0.0125, 0.5067], ["O", 0.6731, 0.9605, 0.8014], ["O", 0.5454, 0.4084, 0.7554], ["O", 0.6654, 0.2776, 0.5934], ["O", 0.5039, 0.1169, 0.6851], ["O", 0.0683, 0.265, 0.6495], ["O", 0.2778, 0.9558, 0.6161], ["Ta", 0.3223, 0.3792, 0.5109], ["Ta", 0.4564, 0.6602, 0.7091], ["O", 0.4784, 0.763, 0.3526], ["Ta", 0.8003, 0.5133, 0.4447], ["O", 0.8357, 0.2119, 0.3333], ["O", 0.4543, 0.1486, 0.8234], ["Ta", 0.7292, 0.2704, 0.3677], ["Hf", 0.8657, 0.5781, 0.6547], ["O", 0.8323, 0.9533, 0.6185], ["O", 0.5946, 0.2534, 0.3185], ["O", 0.439, 0.3198, 0.4901], ["Ta", 0.8302, 0.8035, 0.2703], ["O", 0.145, 0.849, 0.5243], ["Ta", 0.0498, 0.6211, 0.5277], ["O", 0.7765, 0.4885, 0.8065], ["O", 0.689, 0.6534, 0.2289], ["Ta", 0.5962, 0.0493, 0.7196], ["Ta", 0.2972, 0.7092, 0.3657], ["Hf", 0.1655, 0.878, 0.4484], ["O", 0.0982, 0.0416, 0.6429], ["Hf", 0.0838, 0.9506, 0.7135], ["Ta", 0.1165, 0.8736, 0.3142], ["O", 0.0799, 0.8207, 0.3791], ["O", 0.0069, 0.4323, 0.5264], ["O", 0.4285, 0.1157, 0.5408], ["O", 0.7266, 0.1959, 0.4971], ["O", 0.0544, 0.5755, 0.7945], ["O", 0.1152, 0.2446, 0.3413], ["O", 0.7765, 0.7511, 0.8227], ["O", 0.9284, 0.15, 0.4256], ["Ta", 0.6996, 0.5897, 0.7747], ["Ta", 0.4173, 0.2298, 0.3045], ["O", 0.3152, 0.3064, 0.8262], ["Ta", 0.2565, 0.3712, 0.3836], ["O", 0.974, 0.746, 0.2721], ["O", 0.2827, 0.593, 0.8146], ["O", 0.2804, 0.0478, 0.287], ["Hf", 0.5077, 0.0033, 0.8332], ["Hf", 0.7017, 0.9995, 0.4523], ["O", 0.2851, 0.7667, 0.4299], ["O", 0.04, 0.9959, 0.5534], ["O", 0.6906, 0.1962, 0.7714], ["Ta", 0.1225, 0.4828, 0.8505], ["O", 0.775, 0.9576, 0.2867], ["O", 0.9295, 0.9652, 0.7486], ["Ta", 0.9987, 0.1134, 0.5999], ["O", 0.1966, 0.2846, 0.4469], ["O", 0.0122, 0.7914, 0.6595], ["O", 0.2506, 0.1221, 0.7384], ["O", 0.5382, 0.6689, 0.6439], ["O", 0.3891, 0.452, 0.5764], ["Hf", 0.5091, 0.1513, 0.4724], ["O", 0.0554, 0.9811, 0.45], ["O", 0.7191, 0.7074, 0.3251], ["O", 0.9731, 0.6743, 0.5831], ["Ta", 0.3907, 0.2436, 0.783], ["Ta", 0.8169, 0.3066, 0.5518], ["O", 0.574, 0.8707, 0.6926], ["Hf", 0.4201, 0.751, 0.4991], ["Ta", 0.0179, 0.1083, 0.4791], ["O", 0.236, 0.6779, 0.5372], ["O", 0.9222, 0.3429, 0.8401], ["H", 0.523, 0.4627, 0.2484], ["H", 0.6998, 0.6613, 0.1931], ["H", 0.68, 0.919, 0.2989], ["H", 0.9039, 0.0056, 0.2042], ["H", 0.0107, 0.159, 0.8641], ["H", 0.2235, 0.3223, 0.8595], ["H", 0.2008, 0.7022, 0.8968], ["H", 0.651, 0.0389, 0.9243]]}, "structure_after_r2scan": {"lattice_angstrom": [[11.0, 0.0, 0.0], [-5.5, 9.526, 0.0], [0.0, 0.0, 26.815]], "sites_fractional": [["Mo", 0.1176, 0.5888, 0.0544], ["S", 0.7845, 0.2557, 0.9964], ["S", 0.7844, 0.2561, 0.1127], ["Mo", 0.2842, 0.9224, 0.055], ["S", 0.9511, 0.5892, 0.9961], ["S", 0.951, 0.5888, 0.1128], ["Mo", 0.1178, 0.0888, 0.0547], ["S", 0.7845, 0.7558, 0.9963], ["S", 0.7834, 0.7545, 0.1125], ["Mo", 0.284, 0.422, 0.0545], ["S", 0.9511, 0.0889, 0.9964], ["S", 0.951, 0.0899, 0.1125], ["Mo", 0.4509, 0.7553, 0.0547], ["S", 0.1174, 0.4219, 0.9961], ["S", 0.1177, 0.4225, 0.1127], ["Mo", 0.4509, 0.2557, 0.0548], ["S", 0.1179, 0.9223, 0.9965], ["S", 0.1172, 0.922, 0.1131], ["Mo", 0.6172, 0.5886, 0.0543], ["S", 0.2842, 0.2553, 0.9963], ["S", 0.2841, 0.2557, 0.1129], ["Mo", 0.7842, 0.922, 0.0548], ["S", 0.4503, 0.5887, 0.9961], ["S", 0.451, 0.5886, 0.1128], ["Mo", 0.6174, 0.0887, 0.0547], ["S", 0.2849, 0.7566, 0.9966], ["S", 0.284, 0.7551, 0.1129], ["Mo", 0.7842, 0.4227, 0.0544], ["S", 0.4503, 0.0889, 0.9968], ["S", 0.4512, 0.0892, 0.1132], ["Mo", 0.951, 0.7554, 0.0546], ["S", 0.6171, 0.4218, 0.9962], ["S", 0.618, 0.4229, 0.1129], ["Mo", 0.9512, 0.2561, 0.0545], ["S", 0.6176, 0.9216, 0.9967], ["S", 0.6176, 0.9219, 0.1131], ["Ta", 0.2424, 0.7678, 0.7738], ["O", 0.8809, 0.4676, 0.3914], ["O", 0.3256, 0.8472, 0.8376], ["Ta", 0.1096, 0.9057, 0.5956], ["Ta", 0.863, 0.3867, 0.7812], ["O", 0.2539, 0.8056, 0.3168], ["Ta", 0.827, 0.9357, 0.81], ["Hf", 0.9266, 0.0978, 0.3508], ["O", 0.6031, 0.8072, 0.4586], ["O", 0.2227, 0.535, 0.3737], ["Ta", 0.9531, 0.3329, 0.676], ["O", 0.4477, 0.9408, 0.7569], ["Ta", 0.492, 0.4725, 0.6454], ["O", 0.8126, 0.4924, 0.5182], ["O", 0.3543, 0.0658, 0.4385], ["O", 0.8733, 0.4604, 0.7108], ["Ta", 0.4833, 0.1459, 0.6163], ["O", 0.1878, 0.5947, 0.8938], ["O", 0.5553, 0.0169, 0.6369], ["O", 0.91, 0.9226, 0.2138], ["O", 0.4576, 0.3936, 0.2624], ["O", 0.6481, 0.3486, 0.4319], ["O", 0.5983, 0.0782, 0.8956], ["O", 0.0127, 0.9809, 0.3186], ["O", 0.8767, 0.2032, 0.5866], ["O", 0.1707, 0.3327, 0.851], ["O", 0.7929, 0.163, 0.6841], ["O", 0.1492, 0.8605, 0.7531], ["O", 0.9417, 0.4577, 0.6245], ["O", 0.4266, 0.2801, 0.6343], ["O", 0.4631, 0.5337, 0.3838], ["O", 0.0101, 0.3564, 0.7429], ["O", 0.7479, 0.6488, 0.4344], ["O", 0.1395, 0.2614, 0.5408], ["O", 0.2933, 0.7049, 0.7125], ["Hf", 0.6319, 0.881, 0.6265], ["O", 0.6491, 0.126, 0.41], ["O", 0.6866, 0.5438, 0.6354], ["O", 0.0187, 0.667, 0.4627], ["O", 0.3645, 0.277, 0.3655], ["O", 0.7696, 0.9447, 0.3916], ["O", 0.8288, 0.6771, 0.7226], ["O", 0.5412, 0.809, 0.5637], ["O", 0.3684, 0.4777, 0.6967], ["O", 0.5714, 0.6648, 0.7649], ["O", 0.5263, 0.9802, 0.4874], ["O", 0.9592, 0.0564, 0.8555], ["O", 0.381, 0.564, 0.4873], ["Hf", 0.6358, 0.7236, 0.3944], ["O", 0.8583, 0.0399, 0.511], ["O", 0.671, 0.9565, 0.812], ["O", 0.5699, 0.4302, 0.7306], ["O", 0.6745, 0.2893, 0.6005], ["O", 0.5075, 0.1615, 0.6971], ["O", 0.0777, 0.2781, 0.6484], ["O", 0.2879, 0.9757, 0.6201], ["Ta", 0.3391, 0.3997, 0.5192], ["Ta", 0.4459, 0.6681, 0.7187], ["O", 0.4942, 0.7831, 0.3578], ["Ta", 0.8103, 0.5276, 0.4483], ["O", 0.844, 0.2243, 0.3364], ["O", 0.4688, 0.1601, 0.8095], ["Ta", 0.7388, 0.285, 0.3704], ["Hf", 0.8784, 0.5968, 0.6573], ["O", 0.835, 0.9604, 0.6192], ["O", 0.6047, 0.2712, 0.3218], ["O", 0.4467, 0.328, 0.4986], ["Ta", 0.8396, 0.8128, 0.2738], ["O", 0.1562, 0.8657, 0.5267], ["Ta", 0.0586, 0.6353, 0.53], ["O", 0.7606, 0.4754, 0.8044], ["O", 0.6862, 0.6586, 0.2369], ["Ta", 0.5988, 0.0634, 0.7139], ["Ta", 0.3129, 0.7311, 0.3689], ["Hf", 0.1783, 0.8955, 0.4511], ["O", 0.1011, 0.0562, 0.6427], ["Hf", 0.0789, 0.9706, 0.7146], ["Ta", 0.1332, 0.8943, 0.3155], ["O", 0.0992, 0.8453, 0.381], ["O", 0.0146, 0.4461, 0.5284], ["O", 0.4519, 0.1261, 0.5483], ["O", 0.7376, 0.2176, 0.501], ["O", 0.0734, 0.5972, 0.7923], ["O", 0.1292, 0.2649, 0.3465], ["O", 0.7893, 0.7522, 0.8214], ["O", 0.944, 0.1683, 0.4284], ["Ta", 0.7029, 0.5944, 0.7717], ["Ta", 0.4297, 0.2532, 0.3073], ["O", 0.3842, 0.353, 0.8094], ["Ta", 0.2731, 0.3912, 0.3881], ["O", 0.9865, 0.7612, 0.2758], ["O", 0.3116, 0.6072, 0.7961], ["O", 0.2946, 0.0699, 0.2895], ["Hf", 0.519, 0.0171, 0.8304], ["Hf", 0.7187, 0.0215, 0.4566], ["O", 0.3002, 0.7871, 0.4335], ["O", 0.0521, 0.0135, 0.5539], ["O", 0.7087, 0.1987, 0.7699], ["Ta", 0.1539, 0.4912, 0.8346], ["O", 0.7876, 0.9694, 0.2903], ["O", 0.9218, 0.9793, 0.7491], ["Ta", 0.0009, 0.1244, 0.5996], ["O", 0.2141, 0.3093, 0.452], ["O", 0.0215, 0.811, 0.6609], ["O", 0.2486, 0.1433, 0.7337], ["O", 0.5426, 0.6799, 0.6532], ["O", 0.4102, 0.4755, 0.5836], ["Hf", 0.5228, 0.1705, 0.478], ["O", 0.0697, 0.0004, 0.4524], ["O", 0.7394, 0.7274, 0.3319], ["O", 0.9873, 0.6922, 0.5861], ["Ta", 0.4227, 0.2599, 0.7645], ["Ta", 0.8265, 0.3257, 0.5567], ["O", 0.5913, 0.8769, 0.7035], ["Hf", 0.4344, 0.7722, 0.5028], ["Ta", 0.0371, 0.1307, 0.4817], ["O", 0.2446, 0.692, 0.5376], ["O", 0.9449, 0.3659, 0.8388], ["H", 0.5338, 0.4896, 0.2542], ["H", 0.6912, 0.6719, 0.201], ["H", 0.6916, 0.9307, 0.3016], ["H", 0.9051, 0.9997, 0.1992], ["H", 0.0335, 0.1572, 0.8566], ["H", 0.2579, 0.3327, 0.8374], ["H", 0.2474, 0.6959, 0.8894], ["H", 0.6715, 0.1103, 0.9201]]}, "definitions": "The barrier for holes is the channel's valence edge less the insulator's, and that for electrons is the insulator's conduction edge less the channel's. By our own rule, the glass's valence edge passes over one filled level for every 20 anions, which in oxides usually puts it 0.2 to 0.7 eV under the highest, and with nitrogen can put it further. Its conduction edge passes over up to as many empty levels that are spread over fewer than ten atoms.", "run_times": ["r²SCAN and HSE06 on the channel in our DFT code, 2 runs (3 to 12 atoms): 8 to 30 s each on 16 vCPUs (AMD EPYC, Intel Xeon).", "melt, quench and vibrations of the glass with PET-MAD, 6 runs (97 atoms): 1,628 to 2,008 s each on 4 vCPUs (AMD EPYC).", "r²SCAN relaxation of the glass in our DFT code, 6 runs (97 atoms): 129 to 604 s each on 16 vCPUs (AMD EPYC, Intel Xeon).", "levels of the glass in our DFT code, once with HSE06 and twice with dielectric-dependent PBE0, 6 runs (97 atoms): 219 to 440 s each on 16 vCPUs (AMD EPYC, Intel Xeon).", "melt and quench of the film with PET-MAD, 16 runs (126 atoms): 765 to 1,824 s each on 4 vCPUs (AMD EPYC, Intel Xeon).", "relaxation of the sheet on the film with PET-MAD and D3, 16 runs (162 atoms): 427 to 564 s each on 4 vCPUs (AMD EPYC).", "r²SCAN+rVV10 relaxation of the stack in our DFT code, 16 runs (162 atoms): 81 to 314 s each on 16 vCPUs (AMD EPYC, Intel Xeon)."]}